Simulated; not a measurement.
{"material": "amorphous Ti₄₃Sr₂₃Mg₂₀Hf₁₄ oxide", "family": "amorphous high-κ oxides", "design": {"base": "Ti", "second": "Sr", "second_percent": 23, "third": "Hf", "third_percent": 14, "fourth": "Mg", "fourth_percent": 20, "nitrogen": 0}, "nominal_atomic_percent": {"Hf": 5.45, "Mg": 7.78, "O": 61.09, "Sr": 8.95, "Ti": 16.73}, "method": "One cell of this glass, which learned potentials quenched from the melt and DFT then relaxed. One cell's values scatter about the glass's. Springs kept the hot anions from pairing. So fast a quench leaves more disorder than a real glass has, and the composition may really crystallise or unmix. VASP then calculated the cells in r²SCAN+rVV10 at one k-point, without spin. A cell counts as relaxed if no force is over 0.15 eV/Å. A learned potential proposes how the ions follow a strain or a field, and directions in which it slides are pinned. That can leave one cell's modulus a fifth too high. The moduli are Voigt's averages, an upper bound. Neighbours are counted within 1.32 times the cation's usual distance to its three nearest anions, and their means are over the cations. The mean bond length averages each kind of bond's median. The formation energy is from the elements' crystals and molecules, whose runs had their own cutoff and k-meshes, with no correction. The electrons' responses are plain r²SCAN's. The spectrum is of independent electrons on a finer mesh, with the empty bands raised by HSE06's shift. Tauc's line is fitted where α is 30,000 to 200,000 per cm, and no gap is given where it ends well below the cells' lowest transitions. The index is at 633 nm, from ε∞ in a finite field, with that spectrum's dispersion.", "check_against_measurements": {"summary": "Against measurements on dense films and bulk glasses of oxides and oxynitrides, this method's mean error, and its root-mean-square error in a change, were: density 1% low and 5% (45 cases); Young's modulus 18% low and 21% (29 cases); index 1% high and 3% (34 cases); dielectric constant κ 3% low and 37% (76 cases); Tauc gap 13% low and 23% (31 cases, and 1 with no value). Over amorphous materials of all sorts, they were 1% high and 2% for 50 bond lengths, and 1% high and 13% for 53 coordination numbers. No formation energy or thermal conductivity was compared.", "properties": {"density": {"bar": "met", "least_change_taken_as_resolved": "12%"}, "Young's modulus": {"bar": "missed, with an error in a change of 21% (23% among films), against a bar of 11% and 64% for predicting no change", "least_change_taken_as_resolved": "26%"}, "refractive index": {"bar": "missed, with an error in a change of 4.1% among films, against a bar of 3.5% and 19% for predicting no change", "least_change_taken_as_resolved": "7%"}, "dielectric constant κ": {"bar": "missed, with an error in a change of 37% (45% among films), against a bar of 15% and 90% for predicting no change", "least_change_taken_as_resolved": "57%"}, "Tauc gap": {"bar": "missed, with an error in a change of 23%, against a bar of 9% and 39% for predicting no change", "least_change_taken_as_resolved": "26%"}, "mean bond length": {"bar": "missed, with an error in a change of 2.7% among films, against a bar of 2% and 22% for predicting no change", "least_change_taken_as_resolved": "4%"}, "mean coordination number": {"bar": "missed, with an error in a change of 13% (15% among films), against a bar of 10% and 69% for predicting no change", "least_change_taken_as_resolved": "17%"}}}, "atoms_in_the_cell": {"Hf": 6, "Mg": 8, "O": 63, "Sr": 9, "Ti": 17}, "density_g_per_cm3": 4.709, "youngs_modulus_gpa": 91.844, "mean_coordination": 5.7, "mean_bond_length_angstrom": 2.153, "formation_energy_ev_per_atom": -3.34, "bulk_modulus_gpa": 78.757, "shear_modulus_gpa": 35.172, "failures": [], "structure_from_the_learned_potential": {"cubic_cell_side_angstrom": 11.117, "positions_angstrom": {"Hf": [[7.703, 0.63, 8.998], [4.209, 8.053, 3.129], [1.274, 9.508, 2.869], [4.865, 9.553, 10.754], [3.717, 8.692, 7.06], [9.125, 9.346, 4.371]], "Mg": [[0.658, 10.082, 6.177], [6.784, 8.397, 8.517], [6.82, 6.239, 10.348], [2.299, 4.572, 2.594], [2.282, 7.098, 1.148], [0.413, 3.514, 5.722], [8.302, 2.98, 6.453], [4.038, 6.922, 9.614]], "O": [[1.063, 0.007, 10.49], [5.729, 9.603, 2.914], [9.13, 0.134, 3.319], [4.993, 5.265, 10.265], [0.531, 5.326, 1.954], [10.157, 2.935, 10.741], [4.073, 10.85, 6.608], [9.949, 7.157, 6.842], [2.192, 7.667, 3.098], [3.77, 5.901, 1.896], [8.067, 4.78, 10.854], [1.709, 4.742, 6.785], [10.197, 2.65, 6.844], [11.041, 9.808, 8.433], [6.41, 1.225, 2.323], [3.421, 1.653, 2.958], [10.305, 4.732, 8.721], [3.847, 8.482, 0.96], [3.468, 2.484, 8.012], [9.764, 7.506, 9.326], [2.253, 6.6, 10.38], [9.729, 0.847, 9.211], [7.707, 2.293, 4.757], [2.804, 3.823, 0.765], [4.097, 6.864, 7.686], [8.253, 7.572, 4.89], [8.052, 2.671, 8.474], [6.072, 7.156, 2.983], [6.81, 9.79, 0.502], [10.54, 4.994, 4.74], [11.065, 8.797, 4.153], [5.006, 4.145, 6.373], [1.8, 8.616, 6.735], [8.399, 4.996, 6.516], [7.4, 6.525, 8.414], [3.638, 9.261, 9.155], [1.479, 0.34, 7.402], [8.762, 8.859, 2.339], [7.457, 10.415, 5.044], [2.447, 2.318, 5.525], [0.723, 3.043, 3.581], [7.137, 5.141, 4.276], [6.679, 0.876, 7.256], [9.808, 9.801, 6.232], [4.489, 0.088, 0.959], [8.161, 9.776, 8.574], [1.063, 0.463, 2.131], [9.061, 5.735, 2.836], [6.048, 4.395, 1.874], [5.115, 2.657, 0.039], [5.858, 0.286, 9.842], [9.293, 3.171, 2.114], [5.903, 9.065, 6.933], [3.278, 10.01, 3.239], [0.664, 8.679, 1.153], [5.741, 7.903, 10.032], [7.45, 6.99, 0.967], [4.136, 7.939, 5.111], [5.443, 0.672, 4.571], [3.116, 4.694, 4.394], [7.822, 1.516, 11.033], [0.727, 2.361, 8.963], [1.285, 11.106, 4.628]], "Sr": [[5.94, 6.47, 6.066], [1.641, 4.587, 9.318], [10.002, 0.36, 0.971], [5.613, 3.387, 8.675], [1.276, 6.809, 5.288], [9.922, 7.028, 0.845], [2.626, 1.513, 0.397], [1.358, 8.713, 9.879], [5.481, 3.229, 4.018]], "Ti": [[8.631, 3.246, 0.379], [6.0, 1.183, 0.447], [7.527, 0.802, 3.854], [8.8, 5.848, 4.93], [10.032, 2.894, 8.677], [9.673, 8.897, 7.857], [2.966, 1.184, 6.922], [3.207, 4.03, 6.048], [4.652, 0.071, 2.952], [9.211, 6.11, 8.131], [1.69, 1.397, 3.62], [7.065, 8.639, 1.838], [5.97, 10.76, 6.172], [10.487, 4.354, 2.91], [4.463, 4.59, 0.754], [0.413, 0.533, 8.961], [7.126, 5.733, 2.475]]}}, "structure_relaxed_by_dft": {"cubic_cell_side_angstrom": 11.097, "positions_angstrom": {"Hf": [[7.667, 0.621, 9.03], [4.224, 7.928, 3.028], [1.347, 9.468, 2.885], [4.93, 9.546, 10.751], [3.774, 8.673, 6.975], [9.155, 9.369, 4.513]], "Mg": [[0.669, 9.912, 6.148], [6.624, 8.272, 8.439], [6.852, 6.193, 10.295], [2.344, 4.609, 2.581], [2.193, 7.069, 1.125], [0.24, 3.769, 6.221], [8.112, 3.015, 6.456], [4.072, 6.872, 9.599]], "O": [[1.071, 0.178, 10.62], [5.761, 9.521, 2.948], [9.187, 0.153, 3.473], [5.016, 5.214, 10.193], [0.612, 5.482, 1.851], [10.088, 3.682, 10.394], [4.011, 10.776, 6.465], [9.934, 7.278, 6.832], [2.174, 7.607, 3.082], [3.727, 5.964, 1.836], [7.699, 4.702, 0.32], [1.86, 4.86, 6.942], [9.971, 2.476, 6.771], [10.8, 9.814, 8.874], [6.448, 1.22, 2.353], [3.413, 1.612, 3.108], [10.408, 4.672, 8.047], [3.76, 8.543, 0.924], [3.407, 2.314, 7.456], [9.716, 7.315, 9.334], [2.253, 6.672, 10.315], [9.671, 0.988, 9.329], [7.659, 2.339, 4.733], [2.736, 3.875, 0.674], [4.397, 6.973, 7.717], [8.364, 7.5, 4.723], [7.942, 2.759, 8.533], [6.099, 7.084, 2.763], [6.867, 9.819, 0.564], [10.606, 4.874, 4.628], [0.07, 8.978, 4.326], [4.987, 4.117, 6.369], [1.814, 8.5, 6.868], [8.355, 5.017, 6.313], [7.394, 6.448, 8.358], [3.812, 9.337, 9.081], [1.466, 0.07, 7.607], [8.856, 8.932, 2.383], [7.47, 10.405, 5.09], [1.842, 2.48, 5.519], [0.97, 3.112, 3.023], [7.134, 5.094, 4.049], [6.653, 0.922, 7.294], [9.804, 9.822, 6.413], [4.515, 0.095, 1.029], [8.02, 9.718, 8.662], [0.983, 0.383, 2.395], [9.093, 5.592, 2.66], [5.777, 4.373, 1.963], [5.032, 2.645, 0.077], [5.846, 0.344, 9.883], [9.534, 3.021, 1.912], [5.93, 9.078, 6.827], [3.321, 9.922, 3.237], [0.65, 8.766, 1.156], [5.765, 7.86, 10.109], [7.577, 7.065, 0.867], [4.102, 7.816, 5.043], [5.483, 0.666, 4.565], [3.108, 4.593, 4.416], [7.844, 1.539, 11.055], [0.677, 2.386, 8.821], [1.661, 0.081, 4.961]], "Sr": [[5.976, 6.358, 5.982], [1.304, 4.663, 9.577], [9.931, 0.002, 1.14], [5.378, 3.16, 8.608], [1.419, 6.746, 5.276], [9.979, 7.08, 0.803], [2.589, 1.536, 0.684], [1.583, 8.873, 9.833], [5.417, 3.225, 4.03]], "Ti": [[8.718, 3.242, 0.314], [6.0, 1.227, 0.511], [7.544, 0.82, 3.893], [8.783, 5.74, 4.659], [9.911, 2.863, 8.548], [9.6, 8.873, 8.05], [2.627, 0.947, 6.56], [3.138, 3.91, 6.117], [4.709, 11.064, 2.978], [9.21, 6.088, 7.924], [1.711, 1.507, 3.743], [7.157, 8.607, 1.855], [5.94, 10.788, 6.176], [10.644, 4.33, 2.764], [4.413, 4.586, 0.692], [0.388, 0.585, 9.067], [7.137, 5.596, 2.194]]}}, "run_times": ["melt and quench on the learned potential PET-MAD-S 1.6 (with VASP's single points, to correct its pressure), 6 runs (98 to 103 atoms): 4,905 to 8,143 s each on 4 vCPUs (AMD EPYC).", "r²SCAN+rVV10 relaxation in VASP, 6 runs (98 to 103 atoms): 570 to 2,760 s each on 16 vCPUs (AMD EPYC).", "r²SCAN response to a field in VASP, 4 runs (98 to 103 atoms): 1,419 to 2,105 s each on 16 vCPUs (AMD EPYC, Intel Xeon).", "r²SCAN+rVV10 force constants in VASP, 4 runs (98 to 103 atoms): 874 to 2,634 s each on 16 vCPUs (AMD EPYC).", "r²SCAN+rVV10 elastic constants in VASP, 6 runs (98 to 103 atoms): 998 to 1,639 s each on 16 vCPUs (AMD EPYC, Intel Xeon).", "HSE06 levels in VASP, 4 runs (98 to 103 atoms): 266 to 396 s each on 16 vCPUs (AMD EPYC).", "r²SCAN optical spectrum in VASP, 4 runs (98 to 103 atoms): 779 to 987 s each on 16 vCPUs (AMD EPYC)."]}